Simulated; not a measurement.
{"formula": "TiCo", "space_group": "Pm-3m", "property": "the elastic constants, and the bulk, shear and Young's moduli", "method": {"name": "small strains, starting from the crystal as relaxed in vdW-DF3-opt2", "program": "VASP 6.6.1", "run_in": "vdW-DF3-opt2", "as_run": ["VASP strained the relaxed crystal, in vdW-DF3-opt2."], "in_general": "The cell is strained slightly along each independent direction, its atoms are relaxed, and the elastic constants are read from the stresses, in the ground state's own method and magnetic order. The moduli are Hill's means for a dense polycrystal at 0 K. They say how a perfect crystal gives at first, and nothing of when it yields or breaks. Our DFT code, VASP or ABINIT gives the forces and stresses, and our own scripts fit the constants to them. Outside our DFT code they also relax the atoms, and they correct VASP's stress for its cutoff."}, "notes": ["VASP strained the relaxed crystal, in vdW-DF3-opt2."], "structure": {"cell": {"a": 2.955}, "sites": [["Ti", "1a", 0, 0, 0], ["Co", "1b", 0.5, 0.5, 0.5]], "relaxed_in": "vdW-DF3-opt2", "starting_structure": "a calculated one from the Materials Project"}, "values": {"bulk_modulus_in_GPa": 174, "shear_modulus_in_GPa": 59, "Young's_modulus_in_GPa": 160}, "notes_on_the_results": {"notes": ["Elastic constants in GPa (atoms relaxed under strains of about 2%): C₁₁ = 246, C₁₂ = 138, C₄₄ = 63.1.", "A polycrystal, by Hill's mean: bulk modulus 174 GPa, shear modulus 59.2 GPa, Young's modulus 160 GPa, Poisson's ratio 0.35."]}, "run_times": {"this_calculation": ["The learned potential PET-OMat, finite-difference Hessian to precondition DFT's relaxation, 3 runs (2 atoms): 1 s each on 4 vCPUs (AMD EPYC), summing to 3 s.", "VASP, vdW-DF3-opt2 relaxation in a fixed cell for the elastic constants, 3 runs (2 atoms, 28×28×28 k-mesh, spin-polarised, 1 step): 1.9 to 11 min each on 16 vCPUs, summing to 23 min.", "Together these used 6.1 vCPU-hours."]}}